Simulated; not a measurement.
{"title": "Electromigration: the electrons' wind on Pt as it jumps into a vacancy of Pt2Si", "method": "Plane-wave PAW DFT, at 570 eV with a Fermi–Dirac smearing of 0.1 eV and no spin–orbit coupling, in a cell of 96 sites at the cold lattice. r²SCAN relaxed this named jump's ends, from shaken starts, and its path, by a nudged elastic band of five images that also tried three routes to the side, and searched its start and top for lower electronic states. Other routes through the crystal weren't searched here. On a spline through that band, and with no further relaxation, 13 images (half of them by symmetry) gave self-consistent Hamiltonians on 4×4×4 k-points, which the program projected on s, p and d orbitals on 2×2×2. The highest energy is that of a parabola through the top three. The wind is from our own script, and not from that program. It sets each Hamiltonian into the infinite crystal, solves for the scattered waves at the Fermi level (broadened by 0.06 eV) to all orders, fills them as a current would with one relaxation time for all, and sums their work on the atom and its yielding neighbours. Between images it interpolates the Hamiltonians by a cubic, and takes more points of that wherever the force peaks. PBEsol, RPBE and LAK take the same path, scaled to each one's own volume of the crystal, and start from the same spin state. This is a jump in the bulk, whereas atoms in a thin line mostly move along its boundaries and faces. LAK's energies aren't given.", "our tests": "From cells of 64 sites to ones of 108 or 125, r²SCAN's K changed by 1 to 11% for the own atoms of Al, Cu and Mo, by 9 µΩ·cm (over half of a value near zero) for Rh's, and by 40% for Ni in NiAl. From about 100 sites to twice as many, it changed by 7% for that jump and by 4% for one of Al in CuAl2. Twice as many images changed it by 2% or less for Mn in Cu and Nb in Al3Nb, by 3 and 12 µΩ·cm (17% and nearly all, of values near zero) for Ir in IrAl and Rh in RhSi, and by 6 to 48% for Co in Cu, Rh, Ir, W and Co2Si, whose electronic state seems to switch on the way. A band of 11 images changed it by at most 5% in five crooked jumps, and twice the broadening raised Mo's by 11%. On unrelaxed jumps in PBEsol, a rough second route through the program's own linear response gave the force at the top within about 15% in Cu and Al and 35% in Mo. The single relaxation time is untested, and matters most where electrons and holes nearly cancel.", "lab check": "This method missed its lab check. Against 14 firmly measured effective charges times resistivities, nearly all in noble or simple metals, the main method had the wrong sign in 1 (sodium, whose cold cell distorted), and erred by a factor of 1.7 on average, with a wrong sign counted as tenfold. Against 14 less certain ones it had the wrong sign in 4, and the factor was 3.3. In transition metals its sign was wrong in 3 of 4. Most measurements include the direct force, and laboratories differ severalfold. We found none for Ru, Mo, Rh, Ir, W or a compound.", "host": {"formula": "Pt2Si", "structure": "space group I4/mmm", "space group": "I4/mmm (139)", "a, b and c in r²SCAN, Å": [3.945, 3.945, 5.954]}, "jump": {"sites": "from the Pt site to another", "length, Å": 2.79, "in units of a, b and c": [-0.5, 0.5, 0.0], "its path, in r²SCAN": "With its copies this jump leads only within layers. The path bends 1.1 Å off the straight line. It passes through a well 0.1 eV deep, and so is really more than one hop."}, "result": {"about": "K is the current's work over the whole jump, divided by the jump's length, the charge e and the current density. It's negative where the atom is pushed along the electrons' flow, towards the anode, and K over the metal's resistivity is the wind's part of this jump's effective charge Z*. The field's direct force isn't in it. An element's measured Z* combines all the jumps that carry it through the crystal, and a solute's also has the flow of vacancies around it.", "the wind's coefficient K, in µΩ·cm, for a current along the jump": {"r²SCAN": -120, "PBEsol": -124, "RPBE": -121, "LAK": -115}, "K with the Fermi level 0.05 eV lower and higher, in r²SCAN": [-130, -105], "direction": "As calculated, with the current along the jump, the wind pushes it along the electrons' flow in each method, and their range is 8% of their mean. K's real sign may be the opposite, since this method often had the wrong sign against the few, uncertain measurements in transition metals. This record's doubts may reach the sign too.", "the size of its mean force at 10 MA/cm², in r²SCAN, eV/µm": 0.12, "the highest energy over the start, with no current, eV": {"r²SCAN": 1.26, "PBEsol": 1.29, "RPBE": 1.1}, "rates": {"about": "The common logarithm of (kT/h) exp(−E/kT), per second, for this jump once the vacancy is there, with the highest energy as E. The prefactor is assumed, so it may be a power of ten or two off. In our tests, larger cells changed such barriers by up to 7%, or by up to about 2.5 powers of ten at 105 °C.", "105 °C": {"r²SCAN": -3.9, "PBEsol": -4.3, "RPBE": -1.8}, "400 °C": {"r²SCAN": 3.7, "PBEsol": 3.5, "RPBE": 4.9}}}, "along the path, in r²SCAN": {"the atom's progress along the jump at each image, Å": [0.04, 0.25, 0.48, 0.73, 0.98, 1.2, 1.4, 1.59, 1.8, 2.04, 2.3, 2.53, 2.75], "energy at each image, eV": [0.0, 0.2, 0.68, 1.13, 1.26, 1.17, 1.12, 1.17, 1.26, 1.13, 0.68, 0.2, 0.0], "K in each stretch between images, µΩ·cm": [185, 75, -66, -266, -360, -314, -328, -372, -265, -66, 74, 179], "its nearest atoms in r²SCAN, Å": {"at the start": ["2 Si at 2.42", "2 Si at 2.48", "2 Pt at 2.78", "1 Pt at 2.85"], "at the top": ["1 Si at 2.31", "1 Si at 2.33", "1 Si at 2.52", "1 Pt at 2.69", "1 Pt at 2.76"]}, "the whole defect's resistivity, µΩ·cm per at.%": {"by our script, with Ziman's formula, along the jump": {"at the start": 13.0, "at the middle image": 22.7}}}, "doubts": ["Some of these results are doubtful; see the notes after them."], "series": ["The electrons' wind on the host atoms in conductors for wiring"], "structures, in r²SCAN": {"crystal": {"primitive vectors, Å": [[-3.9455, 0.0, 0.0], [0.0, 3.9455, 0.0], [1.9727, -1.9727, -2.9772]], "atoms, Å": ["Si 0 0 0", "Pt -1.9727 0 -1.4886", "Pt 0 1.9727 -1.4886"], "supercell, in primitive vectors": [[-2, -2, -4], [-1, -1, 2], [-3, 1, -2]]}, "the jump's two sites, Å": [[-1.9727, -0.0, -1.4886], [-3.9455, 1.9727, -1.4886]], "the atom and its nearest at the start, from its first site": ["Pt -0.031 0.03 0", "Si -0.099 1.973 -1.437", "Si -1.974 0.096 1.438", "Si 0.003 -1.962 -1.477", "Si 1.962 -0.003 1.477", "Pt -1.973 -1.953 0", "Pt 1.951 1.973 0", "Pt 1.985 -1.985 0.001", "Pt -0.008 0.002 -2.967", "Pt -0.002 0.008 2.967", "Pt -3.916 0.031 -0.001", "Pt -0.031 3.917 -0.001", "Pt -0.001 -3.94 0.004", "Pt 3.939 0.001 -0.004", "Pt -1.973 -1.952 2.946", "Pt 1.952 1.973 -2.947", "Pt -1.974 1.974 2.986", "Pt -1.974 1.973 -2.987", "Pt -1.974 -1.978 -2.97", "Pt 1.977 1.974 2.97"], "the atom and its nearest at the top, from its first site": ["Pt -0.348 1.003 0.545", "Si -2.134 -0.058 1.552", "Si -0.027 1.914 -1.577", "Si 1.817 0.029 1.395", "Pt 2.063 2.049 -0.012", "Pt -0.008 -0.013 3.091", "Pt -0.031 3.868 0.016", "Pt -1.98 1.97 2.977", "Pt -1.925 -1.891 -0.02", "Si -1.989 3.87 1.448", "Pt 1.974 1.966 2.978", "Si 0.022 -1.888 -1.47", "Pt 0.001 -0.024 -3.037", "Pt 1.942 -1.939 -0.003", "Pt -3.949 0.029 -0.029", "Pt -0.005 3.947 2.976", "Si 1.982 3.956 1.497", "Pt -1.987 1.965 -3.011", "Si 0.012 1.992 4.475", "Si -3.855 1.983 -1.447", "Pt -1.985 -1.987 3.003"]}, "notes_on_the_results": {"doubts": ["Our script's resistivity of the defect at rest is 51% above that of the program's own solver, so its models or its single relaxation time may not suit this case."]}, "run_times": ["r²SCAN relaxation of the perfect crystal (3 atoms): 18 s on 8 vCPUs (AMD EPYC).", "r²SCAN relaxations and nudged elastic band in the DFT code (95 atoms): 6,271 s on 16 vCPUs (Intel Xeon).", "r²SCAN single points along a jump, with their models in local orbitals, in the DFT code (95 atoms): 2,878 s on 32 vCPUs (AMD EPYC 9755).", "PBEsol stresses of the perfect crystal, for its volume, in the DFT code (3 atoms): 26 s on 8 vCPUs (AMD EPYC).", "PBEsol single points along a jump, with their models in local orbitals, in the DFT code (95 atoms): 2,436 s on 32 vCPUs (Intel Xeon).", "RPBE stresses of the perfect crystal, for its volume, in the DFT code (3 atoms): 25 s on 8 vCPUs (AMD EPYC).", "RPBE single points along a jump, with their models in local orbitals, in the DFT code (95 atoms): 1,426 s on 32 vCPUs (AMD EPYC).", "LAK stresses of the perfect crystal, for its volume, in the DFT code (3 atoms): 37 s on 8 vCPUs (AMD EPYC).", "LAK single points along a jump, with their models in local orbitals, in the DFT code (95 atoms): 2,287 s on 32 vCPUs (Intel Xeon).", "r²SCAN residual resistivity in the DFT code (95 atoms): 304 s on 16 vCPUs (Intel Xeon)."]}